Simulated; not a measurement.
{"formula": "Sr2MgAu3Sn4", "space_group": "P-4m2", "property": "optical response and colour of a metal", "method": {"name": "r²SCAN", "program": "dft", "known_error": "In our tests on 21 metals, its reflectance near 633 nm missed the measured one by 4 percentage points in the median, but by 19 to 28 in copper, TiN and AuAl₂, and in an earlier test by 38 in VN."}, "notes": ["The spectrum is that of independent particles, without local fields or spin–orbit coupling. The free electrons' damping isn't calculated, but taken as 0.1 eV. The transitions between bands are smeared by 0.1 eV, and their lifetimes, which would smooth peaks and dips, are left out.", "A reflectance is a flat surface's at normal incidence, and the colour is that of its mirror reflection in daylight. They and ε are means over polarisations. The film is free-standing and has that mean ε, and the sunlight is AM1.5G. The sphere is far smaller than the wavelength, and a value for a range is a mean over photon energy. The dip is the lowest clear local minimum from 390 to 750 nm, and its place is only rough.", "r²SCAN puts the filled d bands of Au too high, so any transitions from them begin too low, in a true metal by some tenths of an eV.", "The lowest plasmon is taken as the first energy at which ε₁ rises through zero with an ε₂ under 2, or under 5 if that zero is sharp. The strongest peak of energy loss can lie far higher. Over 8 eV ε₁ often grazes zero, so the plasmon can be many eV wide, and another zero could have counted. Its energy hasn't been tested against measurement.", "The remaining notes are on the crystal's structure and ground state.", "r²SCAN puts grey tin, the reference for Sn, about 0.1 eV per atom too far below white tin, the metal (against the real difference in Mehl et al., arXiv:2010.07168). So a metal's formation energy can be about 0.1 eV too high for each Sn atom, as our fit to measured intermetallics also finds, with a wide scatter. That changes its energy above the hull only where elemental Sn is a competing phase."], "structure": {"cell": {"a": 4.579, "c": 12.072}, "sites": [["Sr", "2g", 0, 0.5, 0.2518], ["Mg", "1a", 0, 0, 0], ["Au", "1b", 0.5, 0.5, 0], ["Au", "2g", 0, 0.5, 0.6381], ["Sn", "1c", 0.5, 0.5, 0.5], ["Sn", "1d", 0, 0, 0.5], ["Sn", "2g", 0, 0.5, 0.8605]], "relaxed_in": "r²SCAN", "starting_structure": "a calculated one from the Alexandria database"}, "values": {"unscreened_plasma_energy_of_free_electrons_eV": 4.37, "least_unscreened_plasma_energy_over_polarisations_eV": 3.55, "polarisation_of_plasmon_and_onset": "across c", "lowest_plasmon_eV": 12.11, "interband_onset_eV": null, "reflectance_percent": {"450 nm": 48, "550 nm": 48, "633 nm": 48, "650 nm": 48}, "permittivity_at_633_nm": {"ε1": 2.5, "ε2": 15}, "dip_in_reflectance": {"wavelength_nm": 510, "reflectance_percent": 47}, "interband_ε2": {"0.5 eV": 67, "0.75 eV": 28, "1 eV": 17, "1.25 eV": 16, "1.5 eV": 14, "2 eV": 15, "3 eV": 13, "5 eV": 5.1}, "colour_CIELAB": {"L*": 75, "a*": 1, "b*": 0, "C*": 1}, "sunlight_absorbed_by_an_opaque_piece_percent": 43, "daylight_through_a_10_nm_film_percent": 29, "width_of_hyperbolic_range_eV": 0.0, "absorption_of_a_small_sphere_in_water_um2_per_um3": {"400 to 700 nm": 17, "700 to 1350 nm": 8.0}, "mean_interband_ε2_from_800_to_2500_nm": 25}, "ground_state": {"method": "r²SCAN", "program": "dft", "energy_above_hull_meV_per_atom": 42, "magnetic_order": "none"}, "notes_on_the_results": {"notes": ["The free electrons' plasma energy is 4.37 eV (4.7 across c and 3.6 along c). The plasmon is given for light polarised across c, where the crystal conducts best. That polarisation's ε₁ first rises through zero at 2.06 eV, but with an ε₂ of 12 that is too damped to count as a plasmon. The lowest zero that is sharp, or has little loss, is the plasmon at 12.11 eV.", "For light polarised across c, the ε₂ of the transitions between bands is already over 1 at 0.3 eV, the lowest energy that is looked at, so no onset is given. A clear window, in which it stays under 1 just above the plasmon, is looked for only where the plasmon lies under 5 eV.", "At 633 nm, by axis, ε is −0.86 + 12i across c and 9.2 + 22i along c. Depending on the polarisation, it reflects 46% across c and 51% along c, a contrast of 4 points by the unrounded values.", "The absorption of a small sphere of it in water has no strong, clear peak between 0.5 and 5 eV, but rises to 101 μm² per μm³ by 5 eV. The sphere's plasmon needs ε₁ near −3.5 and a small ε₂.", "From 1.37 eV to 2.05 eV, ε₁ is negative for one polarisation and positive for another, and that is the widest of several such stretches. But to count as hyperbolic it has to be larger in size than ε₂ in both, and no such range is 0.05 eV wide. Within that stretch it comes nearest at 1.52 eV, where ε is −9.3 + 16i across c and 5.9 + 9.9i along c."]}, "run_times": {"this_property": ["r²SCAN single point with independent-particle optics (10 atoms, 256 k-points, 128-point k-mesh for the optics, 154 bands, k·p interpolation between the k-points): 2.1 min on 4 vCPUs (AMD EPYC)."]}}